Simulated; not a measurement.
{"formula": "Ir2VSi", "space_group": "P4/mmm", "property": "magnetic ground state among collinear orders", "method": {"name": "r²SCAN", "program": "dft", "known_error": "On metals of V to Ni other than oxides and halides in our tests, it told rightly whether a magnet has a net moment or is an antiferromagnet in 82 of 96, made strong magnets' net moments 14% too large on average, and gave moments to 13 of 22 that have no magnetic order. Its competing phases and elements may have used any of our builds. Put on one zero, their energies agreed within 0.13 meV per atom in nine of ten, but about one magnetic run in fifty ended in another state."}, "notes": ["The moments are spins alone, and a site's is that within a sphere whose radius is about 0.4 of its atom's shortest bond.", "The values with spin–orbit coupling rest on a further run, with no atom moved and the spins started along c. All the others leave it out.", "Plain r²SCAN's moments in the antiferromagnetic metals that we tested were about right where the measured ones are large, but 1 to 2 μB too high where those are about 2 μB or less. Plain r²SCAN also gives moments, small or large, to many metals that have no magnetic order."], "caution": "Some of these results are doubtful; see the notes after them.", "values": {"magnetic_order": "antiferromagnetic", "kind_of_order_is_decided_in_this_method": true, "net_moment_μB_per_formula_unit": 0.0, "site_moments_μB": {"V": [1.43, -1.43]}, "with_spin_orbit": {"sizes_of_spin_moments_μB": {"V": 1.44}}, "without_it_on_the_same_k_points": {"sizes_of_spin_moments_μB": {"V": 1.45}}, "list_of_orders": [{"order": "the ground state's order (spins opposed in half of the V–V pairs at 2.82 Å, all at 3.98 Å and all at 6.81 Å)", "energy_meV_per_magnetic_atom": -64}, {"order": "spins opposed in half of the V–V pairs at 2.82 Å, all at 3.98 Å and none at 6.81 Å", "energy_meV_per_magnetic_atom": -59}, {"order": "spins opposed in all of the V–V pairs at 2.82 Å, none at 3.98 Å and none at 6.81 Å", "energy_meV_per_magnetic_atom": -41}, {"order": "spins opposed in half of the V–V pairs at 2.82 Å, half at 3.98 Å and none at 6.81 Å", "energy_meV_per_magnetic_atom": -37}, {"order": "parallel spins", "energy_meV_per_magnetic_atom": 0}]}, "structure": {"cell": {"a": 2.814, "c": 6.806}, "sites": [["Ir", "2g", 0, 0, 0.2823], ["V", "1c", 0.5, 0.5, 0], ["Si", "1d", 0.5, 0.5, 0.5]], "relaxed_in": "r²SCAN", "starting_structure": "a calculated one from the Alexandria database"}, "ground_state": {"method": "r²SCAN", "program": "dft", "energy_above_hull_meV_per_atom": 74}, "notes_on_the_results": {"notes": ["By their coarse meshes of k-points, the list's energies can be several meV off.", "Spins are opposed in half of the V–V pairs at 2.81 Å and in all at 3.98 Å. The spins form alternating (101) layers, 2.6 Å apart.", "This is the lowest state found from eight collinear starts. The list's distances and energies, per V, are from rougher runs with fewer k-points, on the structure relaxed from parallel spins. With the two compared states relaxed and with the full k-points, this state lies 66 meV per V below parallel spins. The list leaves out further states, from −27 up.", "In its magnetic order, a distortion strains the crystal by up to 0.2%, which is averaged out in the structure that is given."]}}